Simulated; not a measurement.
{"formula": "IrO2H5Cl6", "space_group": "C2/c", "property": "electric field gradients and quadrupole couplings", "method": {"name": "r²SCAN+rVV10", "program": "dft", "known_error": "These runs use the DFT code's usual PAW data, as the ground state did."}, "notes": ["The gradients are for atoms at rest. Vzz is the tensor's principal value of largest size. A coupling is the size of eQVzz/h, for the isotope's tabulated quadrupole moment Q (Stone, IAEA, INDC(NDS)-0833, 2021). A site's number counts its element's sites in the structure's order.", "Spin–orbit coupling is left out, which can move the gradients at and beside Ir. In our tests it moved some heavy elements' by next to nothing, and Bi's in Bi₂Se₃ by over half.", "The gradients are those of the magnetic state, whose order, uneven filling of the orbitals or slight distortion can give a site a gradient or an asymmetry that the structure's symmetry forbids. Where it makes a site's atoms differ, the largest is given. An NQR line leaves out the hyperfine field of that order, which would split it.", "Our tests had no ²H. Where water or a CH₃, NH₃ or NH₄ group turns, a measured coupling is an average, and can be far smaller.", "The gradient at Ir depends on how its open d shell is filled, which spin–orbit coupling, left out here, can change. In our tests on four salts of Fe with nearly degenerate d orbitals, the splittings were mostly 1.6 to 3 times too large.", "The remaining notes are on the crystal's structure and ground state.", "Without a U, the gap in r²SCAN+rVV10 of a compound with moments on an open d shell can be several times too narrow.", "The magnetic orders were compared without spin–orbit coupling, which is strong on Ir, and can change which is lowest.", "r²SCAN+rVV10 can choose the wrong magnetic order, or give one to a crystal that really has none."], "caution": "Some of these results are doubtful; see the notes after them.", "values": {"sites": {"Ir": {"Vzz_1e21_V_per_m2": 26.4, "asymmetry": 0.67, "Vzz_axis": "at 26° to its shortest bond (to Cl)", "isotope": "191Ir", "quadrupole_coupling_size_MHz": 521, "highest_NQR_line_MHz": 279}, "O": {"Vzz_1e21_V_per_m2": -15.5, "asymmetry": 0.48, "isotope": "17O", "quadrupole_coupling_size_MHz": 9.62, "highest_NQR_line_MHz": 2.77}, "H1": {"Vzz_1e21_V_per_m2": -0.3, "asymmetry": 0.93, "isotope": "2H", "quadrupole_coupling_size_MHz": 0.021, "highest_NQR_line_MHz": 0.02}, "H2": {"Vzz_1e21_V_per_m2": 3.54, "asymmetry": 0.15, "isotope": "2H", "quadrupole_coupling_size_MHz": 0.244, "highest_NQR_line_MHz": 0.192}, "H3": {"Vzz_1e21_V_per_m2": 3.49, "asymmetry": 0.15, "isotope": "2H", "quadrupole_coupling_size_MHz": 0.241, "highest_NQR_line_MHz": 0.19}, "Cl1": {"Vzz_1e21_V_per_m2": 19.5, "asymmetry": 0.2, "isotope": "35Cl", "quadrupole_coupling_size_MHz": 38.5, "highest_NQR_line_MHz": 19.4}, "Cl2": {"Vzz_1e21_V_per_m2": 22.5, "asymmetry": 0.2, "isotope": "35Cl", "quadrupole_coupling_size_MHz": 44.5, "highest_NQR_line_MHz": 22.4}, "Cl3": {"Vzz_1e21_V_per_m2": 22.4, "asymmetry": 0.21, "isotope": "35Cl", "quadrupole_coupling_size_MHz": 44.2, "highest_NQR_line_MHz": 22.3}}}, "structure": {"cell": {"a": 11.419, "b": 6.691, "c": 13.119, "beta": 118.97}, "sites": [["Ir", "4c", 0.25, 0.25, 0], ["O", "8f", 0.014, 0.2083, 0.1655], ["H", "4e", 0, 0.2202, 0.25], ["H", "8f", 0.0672, 0.1945, 0.4097], ["H", "8f", 0.0771, 0.2995, 0.1591], ["Cl", "8f", 0.025, 0.2929, 0.8931], ["Cl", "8f", 0.2173, 0.0465, 0.5747], ["Cl", "8f", 0.2489, 0.0739, 0.8475]], "relaxed_in": "r²SCAN+rVV10", "starting_structure": "a guess, made by putting other elements into another crystal's structure, and relaxing or resizing it with learned potentials"}, "ground_state": {"method": "r²SCAN+rVV10", "program": "dft", "energy_above_hull_meV_per_atom": 0, "magnetic_order": "antiferromagnetic"}, "notes_on_the_results": {"notes": ["By Löwdin's projections in the DFT code, Ir's d orbitals hold 7.22 electrons, and dxy + dx²−y² − (dxz + dyz)/2 − dz² is +0.39, with z along the axis of Vzz. These counts move charge from anions to cations, so they compare only between sites with like neighbours, and to about 0.03 electron. A positive imbalance makes Vzz more positive, but uneven p orbitals, which aren't counted, often outweigh it.", "The gradient at Ir is less sure than the known error says.", "Where the asymmetry is near 1, Vzz's sign and axis say little.", "The remaining notes are on the crystal's structure and ground state.", "The ground state's band edges weren't searched for again with spin–orbit coupling, so its gap with that may be too wide.", "By the formula's charges, its Ir has four 5d electrons, and in an octahedron spin–orbit coupling usually leaves such an ion with no moment (J = 0). So the real crystal may well have no moments on Ir, and no order of them. In our tests K₂OsBr₆ and Ba₂YIrO₆ kept their moments even with the coupling, though both are really non-magnetic (Warzanowski et al., doi:10.1103/PhysRevB.108.125120, 2023; and Hammerath et al., arXiv:1707.06027, 2017)."]}, "run_times": {"this_property": ["r²SCAN+rVV10 single point with electric field gradients (56 atoms, 120 k-points, spin-polarised): 3.1 min on 16 vCPUs (Intel Xeon).", "r²SCAN+rVV10 single point (56 atoms, 120 k-points, spin-polarised): 4.6 min on 16 vCPUs (Intel Xeon).", "Together these used 2.0 vCPU-hours."]}}